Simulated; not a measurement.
{"formula": "BeZnGe2As4", "space_group": "I-4", "property": "phonon spectrum", "method": {"name": "harmonic phonons by finite displacements in r²SCAN", "program": "The DFT code for the forces and phonopy 4.13 for the dynamical matrices, with our own scripts for the force constants, their interpolation and the sums", "known_error": "In our tests of r²SCAN on insulators without moments, the highest optical frequency at Γ, without any longitudinal shift, was typically 1.3% from the measured one (91 crystals) and the entropy at 298 K 1.2% (62), with nine in ten within about 6 and 4%, but one soft polar mode was 30% too low. Those tests had phonopy's usual interpolation, and not this one, which hasn't been tested against measurement. It's least sure for the softest sound waves, which it can make too stiff or too soft, and so for the displacements, above all in layers, chains or molecules."}, "notes": ["The force constants are from frozen waves at 4 distinct wavevectors, on a superlattice that is at least 11 Å across.", "The LO–TO splitting is from Born charges and ε∞ found by perturbation theory with r²SCAN.", "The optical frequencies at Γ are without the shift of the longitudinal modes.", "The sums over the modes are given whether or not the crystal survives to each temperature, and leave out anharmonicity and thermal expansion.", "An instability between the calculated wavevectors could be missed, as could a weak one to a uniform strain.", "The Debye temperature is that of a Debye spectrum with the same mean frequency, and can lie far from the usual one, which rests on the sound waves.", "Wavevectors q are in the reciprocal axes of the conventional cell."], "structure": {"cell": {"a": 5.53, "c": 11.049}, "sites": [["Be", "2a", 0, 0, 0], ["Zn", "2c", 0, 0.5, 0.25], ["Ge", "2b", 0, 0, 0.5], ["Ge", "2d", 0, 0.5, 0.75], ["As", "8g", 0.2363, 0.2369, 0.12]], "relaxed_in": "r²SCAN", "starting_structure": "a calculated one from the Open Quantum Materials Database"}, "values": {"has_imaginary_modes": false, "highest_frequency_cm-1": 512, "optical_frequencies_at_gamma_cm-1": [90, 90, 108, 126, 126, 140, 190, 202, 221, 221, 222, 246, 258, 258, 258, 273, 273, 276, 474, 474, 508], "highest_longitudinal_frequency_at_gamma_cm-1": 512, "frequencies_at_zone_boundary_cm-1": {"q = (1/2, 1/2, 0)": [65, 68, 71, 73, 77, 92, 116, 120, 165, 179, 209, 219, 226, 230, 247, 262, 262, 267, 273, 274, 278, 473, 483, 510], "q = (0, 0, 1)": [72, 72, 79, 79, 85, 100, 100, 107, 134, 153, 216, 229, 229, 229, 250, 257, 263, 263, 277, 277, 282, 479, 479, 512], "q = (1/2, 0, 1/2)": [75, 84, 88, 96, 100, 108, 127, 129, 140, 164, 185, 196, 224, 232, 240, 251, 264, 268, 270, 279, 282, 476, 478, 482]}, "dispersion_cm-1": {"(ζ, 0, 0)": {"ζ = 0": [0, 0, 0, 90, 91, 108, 125, 126, 140, 190, 202, 221, 222, 222, 246, 258, 258, 259, 273, 276, 280, 474, 480, 508], "ζ = 1/4*": [46, 48, 68, 93, 99, 108, 111, 125, 146, 184, 194, 210, 226, 229, 237, 253, 262, 264, 271, 278, 281, 475, 479, 495], "ζ = 1/2*": [76, 79, 85, 87, 110, 113, 121, 131, 139, 172, 178, 196, 223, 238, 240, 251, 264, 268, 270, 279, 281, 476, 478, 483], "ζ = 3/4*": [77, 79, 85, 88, 93, 105, 108, 114, 139, 160, 197, 208, 227, 241, 247, 254, 265, 267, 274, 278, 279, 478, 479, 498], "ζ = 1": [72, 72, 79, 79, 85, 100, 100, 107, 134, 153, 216, 229, 229, 229, 250, 257, 263, 263, 277, 277, 282, 479, 479, 512]}, "(ζ, ζ, 0)": {"ζ = 0": [0, 0, 0, 90, 91, 108, 125, 126, 140, 190, 202, 221, 222, 222, 246, 258, 258, 259, 273, 276, 280, 474, 480, 508], "ζ = 1/8*": [28, 35, 53, 90, 97, 109, 114, 123, 146, 189, 200, 214, 223, 227, 241, 255, 259, 263, 274, 274, 282, 474, 479, 502], "ζ = 1/4*": [51, 67, 85, 91, 95, 101, 108, 119, 146, 193, 198, 205, 225, 232, 235, 254, 261, 266, 273, 274, 282, 476, 478, 496], "ζ = 3/8*": [67, 75, 77, 80, 90, 93, 101, 125, 153, 189, 204, 212, 228, 229, 243, 258, 263, 266, 274, 275, 279, 474, 481, 503], "ζ = 1/2": [65, 68, 71, 73, 77, 92, 116, 120, 165, 179, 209, 219, 226, 230, 247, 262, 262, 267, 273, 274, 278, 473, 483, 510]}, "(0, 0, ζ)": {"ζ = 0": [0, 0, 0, 90, 90, 109, 125, 125, 141, 190, 202, 221, 221, 222, 248, 258, 258, 262, 273, 273, 279, 474, 474, 512], "ζ = 1/4*": [24, 24, 37, 90, 90, 105, 121, 121, 136, 195, 206, 214, 223, 223, 251, 259, 259, 261, 274, 274, 279, 474, 474, 511], "ζ = 1/2*": [46, 46, 73, 88, 88, 97, 112, 112, 125, 194, 206, 214, 226, 226, 254, 259, 261, 261, 275, 275, 280, 476, 476, 511], "ζ = 3/4*": [63, 63, 84, 84, 88, 103, 103, 103, 119, 172, 213, 224, 228, 228, 252, 258, 263, 263, 277, 277, 282, 478, 478, 511], "ζ = 1": [72, 72, 79, 79, 85, 100, 100, 107, 134, 153, 216, 229, 229, 229, 250, 257, 263, 263, 277, 277, 282, 479, 479, 512]}}, "density_of_states": {"bin_width_cm-1": 40, "percent_of_modes": [0, 9, 21, 7, 10, 12, 27, 2, 0, 0, 0, 8, 5]}, "mean_frequency_cm-1": 218, "mean_frequency_by_element_cm-1": {"Be": 460, "Zn": 161, "Ge": 195, "As": 183}, "debye_temperature_of_the_mean_frequency_K": 418, "widest_gap_cm-1": 190, "branch_groups": [{"branches": 21, "range_cm-1": [0, 283], "kinetic_energy_percent": {"As": 56, "Ge": 29, "Zn": 14}}, {"branches": 3, "range_cm-1": [473, 512], "kinetic_energy_percent": {"Be": 93}}], "zero_point_energy_meV_per_atom": 40.5, "vibrational_free_energy_meV_per_atom": {"50 K": 40, "100 K": 37, "200 K": 21, "298 K": -5, "600 K": -125, "1000 K": -342}, "vibrational_entropy_J_per_K_mol_atoms": {"50 K": 2.8, "100 K": 9.2, "200 K": 20.9, "298 K": 29.3, "600 K": 45.7, "1000 K": 58.2}, "isochoric_heat_capacity_J_per_K_mol_atoms": {"50 K": 5.8, "100 K": 13.1, "200 K": 19.9, "298 K": 22.3, "600 K": 24.2, "1000 K": 24.7}, "isochoric_specific_heat_at_298_K_J_per_g_K": 0.344, "mean_on_site_force_constant_N_per_m": {"Be": 117, "Zn": 120, "Ge": 193, "As": 178}, "rms_displacement_along_one_axis_at_298_K_Å": {"Be": 0.097, "Zn": 0.096, "Ge": 0.082, "As": 0.082}, "rms_displacement_along_one_axis_at_0_K_Å": {"Be": 0.069, "Zn": 0.045, "Ge": 0.04, "As": 0.04}, "rms_displacement_by_axis_at_298_K_Å": {"Be": {"c": 0.096, "perpendicular to c": 0.097}, "Zn": {"c": 0.097, "perpendicular to c": 0.096}, "Ge": {"c": 0.08, "perpendicular to c": 0.083}, "As": {"c": 0.081, "perpendicular to c": 0.082}}}, "ground_state": {"method": "r²SCAN", "program": "dft", "energy_above_hull_meV_per_atom": 9, "magnetic_order": "none"}, "notes_on_the_results": {"notes": ["For the interpolation, each force constant, apart from the dipoles' part, which is summed by Ewald's method, is shared among its pair's periodic images, with weights that fall as the seventh power of their distance, and the shares are then adjusted to meet Born and Huang's conditions of rotational invariance and zero stress. That leaves the modes at the superlattice's own wavevectors as they were calculated.", "The zone's boundary is listed only where a wave doubles the cell. The softest mode there has 49% of its kinetic energy on As, 29% on Zn and 22% on Ge, and moves the atoms mostly perpendicular to c. Zn moves furthest.", "The dispersion's lines are in the reciprocal axes of the conventional cell, and run from Γ up to the wave that doubles the primitive cell. A point with * is interpolated, which is least sure for the lowest branches, and can make a real mode imaginary, or an imaginary one real. At ζ = 0 the longitudinal modes have their shift for that direction.", "The remaining notes are on the crystal's structure and ground state.", "At its size, the gap in r²SCAN is typically 20 to 40% too narrow, by our tests, and can be under half the real one."]}, "run_times": {"this_property": ["r²SCAN single point, 15 runs (8 atoms, 128 k-points): 16 to 23 s each on 4 vCPUs (AMD EPYC), summing to 5.0 min.", "r²SCAN single point, 44 runs (16 atoms, 64 k-points): 12 to 22 s each on 16 vCPUs (AMD EPYC), summing to 11 min.", "r²SCAN DFPT permittivity and Born charges with their ground state (8 atoms, 128 k-points, 432-point k-mesh for the density and further k-points of its own for the field's response): 1.9 min on 16 vCPUs (AMD EPYC).", "phonopy, phonon spectrum and thermal properties from given force constants (8 atoms): 3 s on 4 vCPUs (AMD EPYC).", "phonopy, phonon spectrum and thermal properties from given force constants (8 atoms): 14 s on 1 vCPU (Intel Xeon).", "phonopy, phonon density of states from given force constants (8 atoms): 6 s on 1 vCPU (Intel Xeon).", "phonopy, phonon dispersion from given force constants (8 atoms): 1 s on 1 vCPU (Intel Xeon).", "Together these used 3.9 vCPU-hours."]}}